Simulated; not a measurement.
{"formula": "KI", "space_group": "Fm-3m", "property": "the optical frequencies, with the atoms that move in each", "method": {"name": "lattice dynamics at Γ, starting from the crystal as relaxed in vdW-DF-cx", "program": "VASP 6.6.1", "run_in": "vdW-DF-cx", "as_run": ["VASP calculated the vibrations at Γ from displacements in vdW-DF-cx, for the relaxed crystal."], "in_general": "The harmonic frequencies at the zone centre of the primitive cell are calculated in the ground state's own method and magnetic order, for a metal or an insulator. They leave out the longitudinal shift, anharmonicity and the rest of the zone, so they can't show that a crystal is stable. Against 15 or more crystals' measurements, r²SCAN's and HSE06's highest frequency was typically 2 or 3% off, more if soft. Our DFT code gives the force constants, or VASP the forces on displaced atoms, from which our own scripts take them. The scripts impose the crystal's symmetry and the acoustic sum rule, and find the modes."}, "notes": ["VASP calculated the vibrations at Γ from displacements in vdW-DF-cx, for the relaxed crystal."], "values": {"lowest_optical_vibration_at_Γ_in_cm⁻¹": 101, "highest_vibration_at_Γ_without_the_longitudinal_shift_in_cm⁻¹": 101}, "structure": {"cell": {"a": 7.056}, "sites": [["K", "4a", 0, 0, 0], ["I", "4b", 0.5, 0.5, 0.5]], "relaxed_in": "vdW-DF-cx", "starting_structure": "a measured one from the Crystallography Open Database"}, "notes_on_the_results": {"notes": ["Optical vibrations at Γ in cm⁻¹: 101 (×3). Its kinetic energy is 76% K and 24% I. In a polar crystal these are the transverse frequencies.", "Each element's frequency in cm⁻¹, if one of its atoms moved in every primitive cell, all in step, with the other atoms held, as a root mean square over sites and directions: K 88 and I 49. The root mean square of all the frequencies at Γ, with the three acoustic ones as zero, is 71 cm⁻¹."]}, "run_times": {"this_calculation": ["VASP, vdW-DF-cx forces in one displaced cell for Γ phonons, 2 runs (2 atoms, 5×5×5 k-mesh): 26 to 33 s each on 16 vCPUs."]}}